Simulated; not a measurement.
{"formula": "BaSnO3", "space_group": "Pm-3m", "property": "point defect", "of": {"defect": "Sn on Ba's site"}, "method": {"name": "HSE06 supercell at one k-point, with the atoms relaxed from where r²SCAN left them after a search in PBEsol, and corrected for its size, with r²SCAN's changes of energy in a larger supercell of 130 atoms", "program": "VASP 6.6.1, with our DFT code for the band gap and the permittivities, and pydefect 0.10.1 for the correction", "known_error": "This sort of defect wasn't checked systematically, but donors' levels deeper than 0.1 eV were 0.3 eV from measured ones on average, and anion vacancies' 0.5 eV; those tests had no larger supercell and no relaxation in the hybrid."}, "notes": ["Charges from +2 to 0 were calculated, in a supercell of 60 atoms whose images lie 10.1 Å apart. There, at one mean-value k-point, away from Γ, VASP relaxed nine defect structures with PBEsol, and then, with r²SCAN, the best at each charge that the defect held. A relaxation stops, often at its first step in the second functional, once it is predicted to gain under 4 meV more in the first or 8 meV in the second, and that gain is counted. One that runs out of steps may have up to 50 meV left. The size correction (after Kumagai and Oba) uses a static permittivity of 18.3.", "The remaining notes are on the crystal's structure and ground state.", "The gap of an oxide of Zn, Cd, In or tetravalent Sn in r²SCAN is often half the real one."], "caution": "Some of these results are doubtful; see the notes after them.", "values": {"host_band_gap_eV": 2.51, "stable_charges": [2, 0], "further_charges_may_be_stable": true, "transition_levels": [{"charges": "+2/0", "above_valence_band_eV": 1.47, "below_conduction_band_eV": 1.04}]}, "structure": {"cell": {"a": 4.131}, "sites": [["Ba", "1a", 0, 0, 0], ["Sn", "1b", 0.5, 0.5, 0.5], ["O", "3c", 0, 0.5, 0.5]], "relaxed_in": "r²SCAN", "starting_structure": "a measured one from the Crystallography Open Database"}, "ground_state": {"method": "r²SCAN", "program": "our DFT code", "energy_above_hull_meV_per_atom": 0, "magnetic_order": "none"}, "notes_on_the_results": {"notes": ["VASP then relaxed the perfect cell and three of the defect's structures in HSE06, on the same lattice. The perfect cell's atoms hardly moved. The valence-band top is the perfect cell's highest level, moved by r²SCAN's step from its k-point to the true top, and the gap of 2.5 eV is HSE06's by our DFT code. These values leave out spin–orbit coupling, which hardly changes the ground state's gap.", "With r²SCAN, VASP also relaxed the states that are stable or nearly so in a larger supercell, of 130 atoms whose images lie 13.1 Å apart, and corrected them likewise. That changed their energies by −0.04 eV at +2, −0.01 eV at +1 and −0.03 eV at 0. HSE06 wasn't run in that cell, and its energies at those charges are given the same changes.", "As the Fermi level rises through the gap, the defect's charge goes from +2 to 0. (+2/0) lies 1.47 eV above the valence-band top and 1.04 eV below the conduction-band bottom. It takes more than one electron at once (negative U), and there the charge +1 lies 0.13 eV higher. No negative state was found to be stable in the gap.", "Counting from the valence-band top, the study from r²SCAN's energies, in the same gap, has (+2/0) at 1.49 eV.", "At a charge of +2, it has 6 O at 2.08 to 2.20 Å, where Ba had 12 O at 2.92 Å (of which 6 O are now 3.48 to 3.83 Å away), and lies 0.9 Å off the site. At a charge of 0, it has 8 O at 2.36 to 3.06 Å, where Ba had 12 O at 2.92 Å (of which 4 O are now 3.44 to 3.47 Å away), and lies 0.6 Å off the site.", "The defect's own relaxation in HSE06 gained 0.02 eV at +2, 0.02 eV at +1 and 0.01 eV at 0.", "The following capture's numbers are only for information, and aren't settled, since one of its two states isn't counted as stable. At a charge of 0 the defect can capture a hole from the valence-band top, which frees 1.34 eV. The atoms then move, by 5.2 amu^½ Å in mass-weighted distance, and give 1.01 eV to phonons, so the emission peaks at 0.33 eV. Of that relaxation, 0.38 eV is the correction for the cell's size, mostly for the ions' polarisation beyond it. The motion and its forces are only those within the cell. By the forces that set off that motion, the phonons' mean energy is 45 meV, and so the Huang–Rhys factor is 22. That makes the band 0.50 eV wide at half its height in the cold, and 0.60 eV at 300 K. The two states' parabolas cross 0.03 eV up, which is the classical barrier to capture without light. Any error in HSE06's gap passes into these energies. This capture is at the level (+1/0), 1.34 eV above the valence-band top and 1.17 eV below the conduction-band bottom. That isn't among the levels above, since the state at a charge of +1 misses being stable by 0.13 eV where it comes nearest. In that state, with one unpaired electron and 49% of the atoms' spin on one Sn, it has 6 O at 2.14 to 2.43 Å, where Ba had 12 O at 2.92 Å (of which 6 O are now 3.37 to 3.71 Å away), and lies 0.8 Å off the site.", "No run was made at a negative charge, since the search stops where PBEsol shows no level of the defect's own for more electrons, so such a state isn't ruled out.", "Places off the site weren't searched at a charge of +2, and so small an ion may lie lower at one. Only the nearest neighbours are listed, so longer bonds may be left out.", "HSE06 often makes so wide a gap too narrow, by a few tenths of an eV or, in the widest, by over 2 eV, so levels may lie further from one edge or both than is given, and one just inside the true gap may be missed."]}, "run_times": {"this_property": ["Our DFT code, r²SCAN single point (5 atoms, 128 k-points): 4 s on 4 vCPUs (AMD EPYC).", "Our DFT code, HSE06 single point (5 atoms, 128 k-points): 8 s on 16 vCPUs (AMD EPYC).", "Our DFT code, r²SCAN single point with band energies (5 atoms, 256 k-points, bands at 4 k-points): 4 s on 4 vCPUs (AMD EPYC).", "Our DFT code, r²SCAN DFPT Γ-point phonons, permittivity and Born charges with their ground state (5 atoms, 256 k-points, further k-points of its own for the field's response): 19 s on 4 vCPUs (AMD EPYC).", "pydefect, finite-size charge corrections, 12 runs: 2 to 3 s each on 4 vCPUs, summing to 30 s.", "Its runs, timed or not, include those on the perfect crystal, and the semilocal search for the defect's structures."]}}